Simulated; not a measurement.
{"formula": "Si(CN2)2", "space_group": "Pn-3m", "property": "Raman spectrum", "method": {"name": "harmonic modes at Γ, from force constants, Born charges and Raman tensors by perturbation theory in r²SCAN, with Placzek's formula for a powder's areas at 532 nm and 300 K, off resonance", "program": "The DFT code, with our own scripts for the modes, their symmetries and their areas", "known_error": "In our tests on 40 insulators, half of 110 measured Raman lines were met within 1.4%, and nine in ten within 7%; none of those crystals had an imaginary mode at Γ."}, "notes": ["Strongest means of largest area. Widths aren't calculated, and a narrow line may stand taller.", "Only a few kinds of bond are examined in naming a mode's motion, so it may also stretch others.", "The remaining notes are on the crystal's structure and ground state.", "The gap in r²SCAN is typically 20 to 30% too narrow, by our tests."], "caution": "Some of these results are doubtful; see the notes after them.", "structure": {"origin_choice": 2, "cell": {"a": 6.641}, "sites": [["Si", "2a", 0.25, 0.25, 0.25], ["C", "4b", 0, 0, 0], ["N", "8e", 0.1043, 0.1043, 0.1043]], "relaxed_in": "r²SCAN", "starting_structure": "a calculated one from the Materials Project"}, "values": {"lines_allowed_by_symmetry": 5, "strongest_line_cm-1": null, "strongest_line_percent_of_area": null, "strongest_line_efficiency_1e-9_per_cm_per_sr": null, "total_efficiency_1e-9_per_cm_per_sr": null, "lines": [{"frequency_cm-1": 231, "symmetry": "T2g", "area_percent_of_strongest": null, "kinetic_energy_and_motion": "N 95%; turns CN₂ groups"}, {"frequency_cm-1": 250, "symmetry": "Eg", "area_percent_of_strongest": null, "kinetic_energy_and_motion": "N 100%; turns CN₂ groups"}, {"frequency_cm-1": 602, "symmetry": "T2g", "area_percent_of_strongest": null, "kinetic_energy_and_motion": "Si 91%"}, {"frequency_cm-1": 1645, "symmetry": "A1g", "area_percent_of_strongest": null, "kinetic_energy_and_motion": "N 100%; stretches C–N symmetrically"}, {"frequency_cm-1": 1648, "symmetry": "T2g", "area_percent_of_strongest": null, "kinetic_energy_and_motion": "N 96%; stretches C–N symmetrically"}], "optical_modes_by_where_symmetry_allows_them": {"Raman": "A1g + Eg + 3T2g", "infrared": "4T1u", "neither Raman nor infrared": "2A2u + 2Eu + T1g + 2T2u"}, "mean_electronic_permittivity": 2.47}, "ground_state": {"method": "r²SCAN", "program": "dft", "energy_above_hull_meV_per_atom": 222, "magnetic_order": "none"}, "notes_on_the_results": {"notes": ["By the unsettled areas, the line of largest area, at 1645 cm⁻¹ and of symmetry A1g, has an efficiency of 102 × 10⁻⁹ per cm and steradian, and 40% of the area of all the lines. Together, they have 256 × 10⁻⁹ per cm and steradian.", "The line at 250 cm⁻¹ is 77% as strong as the strongest, so the calculation's error could make them change places.", "No strongest line or area counts as a value, since the structure is unstable as calculated.", "In the vibration at 1645 cm⁻¹, with the largest move of an atom taken as 0.1 Å, the first-order changes of length include +0.10 Å for C–N (1.20 Å long) and −0.10 Å for Si–N (1.68 Å long).", "An imaginary frequency means that in r²SCAN the crystal would distort along that vibration. Moving the atoms along the vibration at 63i cm⁻¹ would lower the space group to P4_2/n, R-3 or C2/m, or further, depending on how its components are combined.", "An imaginary mode, T1g at 63i cm⁻¹, isn't Raman-active, and so isn't among the lines.", "Its harmonic spectrum, by frozen waves, has a mode of 65i cm⁻¹ at Γ, so the crystal may distort at 0 K, and all of this is for the undistorted structure."]}, "run_times": {"this_property": ["r²SCAN DFPT Γ-point phonons, permittivity and Born charges with their ground state (14 atoms, 32 k-points, further k-points of its own for the field's response): 32 s on 4 vCPUs (Intel Xeon 6975P-C).", "r²SCAN DFPT Raman tensors and χ⁽²⁾ with their ground state (14 atoms, 3×3×3 k-mesh, further k-points of its own for the field's response): 24 s on 16 vCPUs (AMD EPYC).", "Together these used 8.5 vCPU-minutes."]}}